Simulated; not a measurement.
{"formula": "Y4PtAsSe2", "space_group": "P2/m", "property": "optical response and colour of a metal", "method": {"name": "r²SCAN", "program": "dft", "known_error": "In our tests on 21 metals, its reflectance near 633 nm missed the measured one by 4 percentage points in the median, but by 19 to 28 in copper, TiN and AuAl₂, and in an earlier test by 38 in VN."}, "notes": ["The spectrum is that of independent particles, without local fields or spin–orbit coupling. The free electrons' damping isn't calculated, but taken as 0.1 eV. The transitions between bands are smeared by 0.1 eV, and their lifetimes, which would smooth peaks and dips, are left out.", "A reflectance is a flat surface's at normal incidence, and the colour is that of its mirror reflection in daylight. They and ε are means over polarisations. The film is free-standing and has that mean ε, and the sunlight is AM1.5G. The sphere is far smaller than the wavelength, and a value for a range is a mean over photon energy. The dip is the lowest clear local minimum from 390 to 750 nm, and its place is only rough.", "The lowest plasmon is taken as the first energy at which ε₁ rises through zero with an ε₂ under 2, or under 5 if that zero is sharp. The strongest peak of energy loss can lie far higher. Over 8 eV ε₁ often grazes zero, so the plasmon can be many eV wide, and another zero could have counted. Its energy hasn't been tested against measurement."], "structure": {"cell": {"a": 7.092, "b": 4.061, "c": 7.216, "beta": 109.24}, "sites": [["Y", "2m", 0.2515, 0, 0.7612], ["Y", "2n", 0.237, 0.5, 0.2327], ["Pt", "1a", 0, 0, 0], ["As", "1e", 0.5, 0.5, 0], ["Se", "1f", 0, 0.5, 0.5], ["Se", "1g", 0.5, 0, 0.5]], "relaxed_in": "r²SCAN", "starting_structure": "a calculated one from the Alexandria database"}, "values": {"unscreened_plasma_energy_of_free_electrons_eV": 2.72, "least_unscreened_plasma_energy_over_polarisations_eV": 2.29, "polarisation_of_plasmon_and_onset": "in the direction in which the crystal conducts best", "lowest_plasmon_eV": 15.5, "interband_onset_eV": null, "reflectance_percent": {"450 nm": 32, "550 nm": 27, "633 nm": 19, "650 nm": 18}, "permittivity_at_633_nm": {"ε1": 5.4, "ε2": 2.8}, "dip_in_reflectance": {"wavelength_nm": 670, "reflectance_percent": 17}, "interband_ε2": {"0.5 eV": 45, "0.75 eV": 24, "1 eV": 8.9, "1.25 eV": 5.2, "1.5 eV": 4.6, "2 eV": 2.9, "3 eV": 8.2, "5 eV": 8.7}, "colour_CIELAB": {"L*": 58, "a*": -7, "b*": -9, "C*": 11}, "sunlight_absorbed_by_an_opaque_piece_percent": 61, "daylight_through_a_10_nm_film_percent": 59, "width_of_hyperbolic_range_eV": 0.0, "absorption_of_a_small_sphere_in_water_um2_per_um3": {"400 to 700 nm": 11, "700 to 1350 nm": 16}, "mean_interband_ε2_from_800_to_2500_nm": 15}, "ground_state": {"method": "r²SCAN", "program": "dft", "energy_above_hull_meV_per_atom": 60, "magnetic_order": "none"}, "notes_on_the_results": {"notes": ["The free electrons' plasma energy is 2.72 eV (3.0 at 52° from a, 2.8 along b and 2.3 at 33° from c). The plasmon is given for light polarised in the direction in which the crystal conducts best. That polarisation's ε₁ first rises through zero at 1.54 eV, but with an ε₂ of 2.7 that is too damped to count as a plasmon. With such a loss a zero counts only if its width is under a fifth of its energy, and this one's width is 0.38 eV. The lowest zero that is sharp, or has little loss, is the plasmon at 15.50 eV.", "Up to 8 eV, the mean ε₂ of the transitions between bands has local peaks of 8.2 at 3.0 eV, 9.5 at 4.0 eV and 9.7 at 5.2 eV. For light polarised in the direction in which the crystal conducts best, the ε₂ of the transitions between bands is already over 1 at 0.3 eV, the lowest energy that is looked at, so no onset is given. A clear window, in which it stays under 1 just above the plasmon, is looked for only where the plasmon lies under 5 eV.", "At 633 nm, depending on the polarisation, the reflectance runs from 15 to 24%, a contrast of 8 points by the unrounded values.", "Between 0.5 and 5 eV, a small sphere of it in water absorbs with its most prominent peak at 1.34 eV, where its cross-section for each volume is 26 μm² per μm³ and ε is −3.4 + 3.0i for the polarisation that absorbs most. By 5 eV that cross-section has risen further, to 36. The sphere's plasmon needs ε₁ near −3.5 and a small ε₂.", "From 5.96 eV to 6.77 eV, ε₁ is negative for one polarisation and positive for another, and that is the widest of several such stretches. But to count as hyperbolic it has to be larger in size than ε₂ in both, and no such range is 0.05 eV wide. Within that stretch it comes nearest at 6.16 eV, where ε is −0.67 + 7.5i at 28° from a and 1.5 + 8.8i at 48° from c."]}, "run_times": {"this_property": ["r²SCAN single point with independent-particle optics (8 atoms, 324 k-points, 136 bands, k·p interpolation between the k-points): 2.1 min on 4 vCPUs (AMD EPYC)."]}}